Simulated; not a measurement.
{"formula": "HfSi", "space_group": "Pnma", "property": "plasma frequency and Fermi velocity", "method": {"name": "r²SCAN", "program": "The DFT code and BoltzTraP2 26.3.1", "known_error": "In our tests on 28 metals, its plasma frequencies missed the measured ones by 13% in the median and were mostly too high, most of all in the magnets Fe and FeSn, at 1.7 and 2.6 times the measured."}, "notes": ["BoltzTraP2 interpolated the bands from 1729 irreducible k-points. The sums over the Fermi surface are at 300 K, without spin–orbit coupling. The plasma frequency is Drude's, unscreened. All electrons are taken to have one mean free path λ, which isn't calculated. Correlations that make electrons heavier are left out."], "caution": "The crystal's structure or ground state is in some doubt; see the notes after the results.", "structure": {"cell": {"a": 6.872, "b": 3.766, "c": 5.229}, "sites": [["Hf", "4c", 0.1751, 0.25, 0.1256], ["Si", "4c", 0.0433, 0.25, 0.6392]], "relaxed_in": "r²SCAN", "starting_structure": "a measured one from the Crystallography Open Database"}, "values": {"plasma_frequency_eV": 2.93, "rms_fermi_velocity_1e5_m_per_s": 5.47, "resistivity_times_mean_free_path_1e-16_ohm_m2": 32.4, "lowest_plasma_frequency_eV": 2.84, "highest_plasma_frequency_eV": 3.04, "resistivity_times_mean_free_path_along_best_axis_1e-16_ohm_m2": 29.6, "resistivity_times_mean_free_path_along_worst_axis_1e-16_ohm_m2": 35.3}, "ground_state": {"method": "r²SCAN", "program": "dft", "energy_above_hull_meV_per_atom": 0, "magnetic_order": "none"}, "notes_on_the_results": {"notes": ["The plasma frequency is 3.04 eV along b, 2.90 along a and 2.84 along c, with a root mean square of 2.93.", "The resistivity times λ is 29.6 × 10⁻¹⁶ Ω m² along b, 32.8 along a and 35.3 along c, with a harmonic mean of 32.4.", "The remaining notes are on the crystal's structure and ground state.", "Learned potentials relaxed some other structures of this formula and put them higher, and DFT didn't calculate them, so one may still be lower."]}, "run_times": {"this_property": ["r²SCAN single point with band energies (8 atoms, 336 k-points, bands at 105 k-points): 15 s on 4 vCPUs (AMD EPYC).", "r²SCAN single point with band energies, 6 runs (8 atoms, 336 k-points): from 7 s (bands at 320 k-points) to 28 s (bands at 658 k-points) on 16 vCPUs (AMD EPYC), summing to 1.7 min.", "BoltzTraP2, band interpolation and Boltzmann transport, 4 runs (8 atoms): from 3 s (4 bands, 105 irreducible k-points) to 19 s (5 bands, 1,729 irreducible k-points) on 4 vCPUs (AMD EPYC), summing to 34 s.", "Together these used 31 vCPU-minutes."]}}